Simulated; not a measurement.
{"property": "hyperfine couplings of a paramagnetic defect, as ESR and ENDOR would see them", "host": "monoclinic HfO₂", "formula": "HfO2", "defect": "Ca on a site of Hf next to a vacancy of O", "symbol": "Ca_Hf–v_O", "charge": 1, "spin_S": "1/2", "lies_on": "site 2 of O's 2 kinds (3 Hf at a mean 2.08 Å in the crystal)", "method": "Every coupling is calculated by DFT, and not measured, in the plane-wave PAW program VASP 6.6.1 (a patched build), with the tensors as in Szász, Hornos, Marsman and Gali (Phys. Rev. B 88, 075202). Each is under its method's name: the screened hybrid HSE06; DD-PBE0, an unscreened hybrid with a share of 1/ε∞ = 0.22 of exact exchange (with ε∞ from r²SCAN in our DFT code); the meta-GGA r²SCAN; or the GGA PBEsol. With less exact exchange a trapped carrier tends to spread further. The cell has 144 sites, on r²SCAN's lattice from our DFT code, with the Γ point alone, a cutoff of 400 eV and the PAW files Ca_sv_GW, Hf_sv and O. The starting structure and the spin came from an earlier search over sites, shapes and spins, in r²SCAN and HSE06 in our DFT code. HSE06 relaxed it at that spin, aiming at forces under 0.05 eV/Å. Each method was then made self-consistent at that one structure and spin, from HSE06's orbitals. The contact term includes VASP's perturbative term for the core's polarisation at O, which VASP finds with a GGA's potential in every method. It leaves out the frozen core's polarisation at Ca and Hf. No quadrupole coupling is given for Hf, as the field gradient there depends too much on the PAW file or on spin–orbit coupling. The calculation is scalar-relativistic, with no spin–orbit coupling, and so has no g shift and no orbital term. It has no vibrations either. Nuclear spins, moments and abundances are from EasySpin's table, after Stone (IAEA INDC(NDS)-0658 and 0650).", "lab_check": "For nuclei other than transition-metal guests' own, the method passed its check against 73 measured couplings of 45 centres: HSE06's median error in a coupling's size was 7%, with 65 within 30%. DD-PBE0's was 7%, r²SCAN's 10% and PBEsol's 19%. HSE06's median error in 16 measured quadrupole couplings' sizes was 8%, and 58 of 71 centres had the point group of their source's model. Signs weren't checked, and many of the measured values were read from abstracts or from others' tables. Another 8 measured centres have no finished calculation.", "known_error": "In tests in HSE06 on a few centres, the largest coupling of the atom with the most spin changed by up to 7% in a cell twice as large (5 centres, in SiC, AlN, Si₃N₄ and HfO₂), by up to 3% with a higher cutoff and finer grids (9 centres), and by under 1% when relaxed further (10). In the first two of those tests, weaker couplings changed by up to 11% and 6%. All of those were at the Γ point. For five more centres in smaller cells of InGaZnO₄, In₂O₃ and ZnO, three of them at a mean-value point, the higher cutoff and finer grids changed none by over 4%. In narrower gaps the spin reaches further, and the errors are larger: for Se⁺ in Si, in PBEsol, 512 sites on a mesh changed the nearest Si's coupling by about 20%, and a weaker one by over a factor of two. Each PAW file was tested on a few small radicals or free ions, against all-electron X2C in PySCF in the same functional, with the coupling's operator by our own code. Each isotope below has VASP's error in a for the worst test with s-like spin, and for the worst with pure p or d spin, whose a comes from polarisation alone, where there was such a test. Those errors are percentages of the all-electron HSE06 value, and a positive one lies on the side away from zero. With p or d spin, much of r²SCAN's and PBEsol's difference from HSE06 in a is this error in the core's treatment, so b and the atoms' spins compare the functionals more fairly. The field gradients weren't tested in that way. Quadrupole couplings of B, Zn, Ga, Ge and In may be somewhat off. Searching 61 defects again, with three times the random moves, found a lower state at 7 of their 183 stable charges (4%).", "definitions": "Couplings are for H = S·A·I, with the state's whole spin S, and include the sign of the isotope's magnetic moment. The isotropic part a is the contact term. The axial part b is half of the dipolar principal value of largest size, so an axial tensor has a + 2b along its axis and a − b across it. At g = 2, 28.0 MHz splits a line by 1 mT. Vzz is the electric field gradient's principal value of largest size, and η is |Vxx − Vyy|/|Vzz|. In the methods other than HSE06, b and Vzz are from the principal values whose axes lie nearest to HSE06's. An atom's spin is the net spin, in electrons, of all the space that is nearer to it than to any other atom, so a vacancy's is shared among its neighbours. The parts by angular momentum are those within its PAW sphere, which misses much of a diffuse orbital and can take in some of a neighbour's. Places are in Å from the defect's middle. They and the axes are in the Cartesian frame of the primitive cell below. A small v is a vacancy.", "notes": ["In the search this charge was never the lowest, at any Fermi level in the gap, so it would be seen only out of equilibrium, as after light or irradiation."], "structure_in_HSE06": {"in_words": "One Ca lies on a 7-fold site of Hf, with 6 O at 2.20 to 2.32 Å. A 3-fold site of O is empty, 2.10 Å from the Ca.", "atoms_as_element_x_y_z_spin": ["Ca -0.92 0.49 -0.15 0.00", "O 2.84 -0.89 0.92 0.00", "O -1.58 -0.99 -1.63 0.00", "O 0.06 1.31 1.70 0.03", "O 0.60 1.93 -0.98 0.83", "Hf 2.20 -2.17 -0.67 0.00", "O -1.99 -1.06 1.12 0.00", "O -2.47 1.76 0.94 0.00", "Hf 1.68 0.29 2.20 0.00", "O -1.95 1.71 -1.83 0.00", "O 1.25 -1.17 -2.24 0.00", "O 0.35 -2.97 -0.74 0.00", "O 0.48 -1.30 2.69 0.00", "O 2.75 1.75 0.88 0.00"]}, "spin_on_all_atoms_by_element": {"HSE06": {"Ca": 0.0, "Hf": -0.03, "O": 1.03}, "DD-PBE0": {"Ca": 0.0, "Hf": -0.03, "O": 1.03}, "r²SCAN": {"Ca": 0.0, "Hf": -0.03, "O": 1.03}, "PBEsol": {"Ca": 0.0, "Hf": -0.03, "O": 1.03}}, "isotopes": {"⁴³Ca": {"I": "7/2", "γ/2π_MHz/T": -2.869, "Q_barn": -0.0408, "natural_abundance_percent": 0.135, "tests_on_radicals": {"with s-like spin": {"all_electron_a_in_HSE06_MHz": -299, "VASP's_error_percent": {"HSE06": 2, "r²SCAN": 3, "PBEsol": 3}}, "VASP's_error_in_b_in_HSE06_percent": -3}}, "¹⁷O": {"I": "5/2", "γ/2π_MHz/T": -5.774, "Q_barn": -0.0256, "natural_abundance_percent": 0.038, "tests_on_radicals": {"with s-like spin": {"all_electron_a_in_HSE06_MHz": -275, "VASP's_error_percent": {"HSE06": 3, "r²SCAN": 15, "PBEsol": 6}}, "with pure p spin": {"all_electron_a_in_HSE06_MHz": -58.8, "VASP's_error_percent": {"HSE06": 5, "r²SCAN": 69, "PBEsol": 19}}, "VASP's_error_in_b_in_HSE06_percent": 2}}, "¹⁷⁷Hf": {"I": "7/2", "γ/2π_MHz/T": 1.728, "Q_barn": 3.37, "natural_abundance_percent": 18.6, "tests_on_radicals": {"with pure d spin": "none", "with s-like spin": {"all_electron_a_in_HSE06_MHz": 511, "VASP's_error_percent": {"HSE06": 10, "r²SCAN": 10, "PBEsol": 12}}, "VASP's_error_in_b_in_HSE06_percent": -7}}}, "about_the_shells": "No symmetry was imposed on the runs. The approximate point group has those of the crystal's operations that keep the nearby atoms within 0.07 Å (0.2 Å in a flexible network, if its bonds match), and the main spins and their couplings within 15%, in HSE06 or on a mesh if one was run. Spins and tensors are averaged over it, since the supercell and its k-point often have less symmetry than the defect. Where they split like nuclei by more than that, the group found is too low. A shell is the nuclei of one element that lie about as far from the defect's middle and whose principal values match within about 5% of the largest, by symmetry or by chance. Its values are their mean, and its place, neighbours and axis are those of one of them. Only the defect's own atoms, those with the most spin and the most strongly coupled are given, and none that lies nearly as close to the defect's image in the next cell. The values are for one frozen structure, whose spin can be gathered on fewer atoms than ESR finds. A real centre that hops or tunnels between like distortions shows their average, and one on another of the host's sites may differ.", "approximate_point_group": "C1", "shells": [{"nucleus": "⁴³Ca", "count": 1, "role": "the defect's own", "place_Å": "-0.92 0.49 -0.15", "from_the_nearest_atom_with_the_most_spin_Å": 2.26, "neighbours": "6 O at 2.20 to 2.32 Å", "spin_on_each_atom": {"HSE06": 0.0, "DD-PBE0": -0.001, "r²SCAN": -0.001, "PBEsol": -0.001}, "spin_in_its_sphere_in_HSE06": {"s": -0.001, "d": -0.001}, "isotropic_a_MHz": {"HSE06": 2.3, "DD-PBE0": 2.27, "r²SCAN": 2.62, "PBEsol": 2.1}, "axial_b_MHz": {"HSE06": -0.66, "DD-PBE0": -0.65, "r²SCAN": -0.62, "PBEsol": -0.46}, "principal_values_in_HSE06_MHz": [3.01, 2.91, 0.98], "axis_of_b_in_HSE06": "0.43 0.89 -0.14", "quadrupole_coupling_eQVzz/h_MHz": {"HSE06": -6.33, "DD-PBE0": -6.34, "r²SCAN": -6.47, "PBEsol": -6.27}, "η_in_HSE06": 0.48}, {"nucleus": "¹⁷O", "count": 1, "role": "the one with the most spin in HSE06", "place_Å": "0.60 1.93 -0.98", "neighbours": "2 Hf at 2.12 to 2.23 Å and 1 Ca at 2.26 Å", "spin_on_each_atom": {"HSE06": 0.826, "DD-PBE0": 0.81, "r²SCAN": 0.728, "PBEsol": 0.564}, "spin_in_its_sphere_in_HSE06": {"s": 0.012, "p": 0.661}, "isotropic_a_MHz": {"HSE06": -44.9, "DD-PBE0": -42.5, "r²SCAN": -85.8, "PBEsol": -21.3}, "core's_part_of_a_in_HSE06_MHz": 104, "axial_b_MHz": {"HSE06": -123, "DD-PBE0": -121, "r²SCAN": -110, "PBEsol": -82.9}, "principal_values_in_HSE06_MHz": [-290, 78.4, 77.0], "axis_of_b_in_HSE06": "-0.50 0.39 0.77", "quadrupole_coupling_eQVzz/h_MHz": {"HSE06": -14.5, "DD-PBE0": -14.3, "r²SCAN": -12.7, "PBEsol": -9.11}, "η_in_HSE06": 0.07}, {"nucleus": "¹⁷O", "count": 1, "place_Å": "0.83 1.30 -3.43", "from_the_nearest_atom_with_the_most_spin_Å": 2.54, "neighbours": "3 Hf at 2.04 to 2.19 Å", "spin_on_each_atom": {"HSE06": 0.091, "DD-PBE0": 0.096, "r²SCAN": 0.113, "PBEsol": 0.127}, "spin_in_its_sphere_in_HSE06": {"s": 0.003, "p": 0.082}, "isotropic_a_MHz": {"HSE06": -18.6, "DD-PBE0": -17.7, "r²SCAN": -22.8, "PBEsol": -11.4}, "core's_part_of_a_in_HSE06_MHz": 13.3, "axial_b_MHz": {"HSE06": -15.8, "DD-PBE0": -16.6, "r²SCAN": -18.9, "PBEsol": -19.8}, "principal_values_in_HSE06_MHz": [-50.2, -3.1, -2.54], "axis_of_b_in_HSE06": "-0.10 -0.04 0.99", "quadrupole_coupling_eQVzz/h_MHz": {"HSE06": -1.79, "DD-PBE0": -1.86, "r²SCAN": -2.0, "PBEsol": -2.04}, "η_in_HSE06": 0.87}, {"nucleus": "¹⁷⁷Hf", "count": 1, "place_Å": "2.20 3.25 -0.56", "from_the_nearest_atom_with_the_most_spin_Å": 2.12, "neighbours": "7 O at 2.02 to 2.24 Å", "spin_on_each_atom": {"HSE06": -0.011, "DD-PBE0": -0.011, "r²SCAN": -0.013, "PBEsol": -0.01}, "spin_in_its_sphere_in_HSE06": {"s": -0.001, "p": -0.001, "d": -0.013}, "isotropic_a_MHz": {"HSE06": -18.4, "DD-PBE0": -17.9, "r²SCAN": -18.2, "PBEsol": -13.7}, "axial_b_MHz": {"HSE06": -0.62, "DD-PBE0": -0.58, "r²SCAN": -0.5, "PBEsol": -0.29}, "principal_values_in_HSE06_MHz": [-19.7, -18.2, -17.4], "axis_of_b_in_HSE06": "0.68 0.70 0.22"}, {"nucleus": "¹⁷⁷Hf", "count": 1, "place_Å": "-0.41 2.78 -2.78", "from_the_nearest_atom_with_the_most_spin_Å": 2.23, "neighbours": "7 O at 2.04 to 2.23 Å", "spin_on_each_atom": {"HSE06": -0.013, "DD-PBE0": -0.013, "r²SCAN": -0.013, "PBEsol": -0.01}, "spin_in_its_sphere_in_HSE06": {"s": -0.001, "p": -0.001, "d": -0.012}, "isotropic_a_MHz": {"HSE06": -17.4, "DD-PBE0": -17.1, "r²SCAN": -17.3, "PBEsol": -14.3}, "axial_b_MHz": {"HSE06": -0.59, "DD-PBE0": -0.58, "r²SCAN": -0.53, "PBEsol": -0.36}, "principal_values_in_HSE06_MHz": [-18.6, -17.1, -16.4], "axis_of_b_in_HSE06": "0.39 -0.64 0.66"}, {"nucleus": "¹⁷O", "count": 1, "place_Å": "0.06 1.31 1.70", "from_the_nearest_atom_with_the_most_spin_Å": 2.81, "neighbours": "2 Hf at 1.98 to 2.06 Å and 1 Ca at 2.25 Å", "spin_on_each_atom": {"HSE06": 0.033, "DD-PBE0": 0.036, "r²SCAN": 0.055, "PBEsol": 0.075}, "spin_in_its_sphere_in_HSE06": {"s": 0.001, "p": 0.03}, "isotropic_a_MHz": {"HSE06": -6.21, "DD-PBE0": -6.04, "r²SCAN": -9.97, "PBEsol": -5.42}, "core's_part_of_a_in_HSE06_MHz": 4.93, "axial_b_MHz": {"HSE06": -6.04, "DD-PBE0": -6.49, "r²SCAN": -9.34, "PBEsol": -11.8}, "principal_values_in_HSE06_MHz": [-18.3, -0.31, -0.03], "axis_of_b_in_HSE06": "-0.25 -0.51 0.82", "quadrupole_coupling_eQVzz/h_MHz": {"HSE06": 1.56, "DD-PBE0": 1.58, "r²SCAN": 1.75, "PBEsol": 1.77}, "η_in_HSE06": 0.65}, {"nucleus": "¹⁷O", "count": 1, "place_Å": "3.18 1.64 -1.75", "from_the_nearest_atom_with_the_most_spin_Å": 2.71, "neighbours": "4 Hf at 2.14 to 2.24 Å", "spin_on_each_atom": {"HSE06": 0.02, "DD-PBE0": 0.02, "r²SCAN": 0.022, "PBEsol": 0.021}, "spin_in_its_sphere_in_HSE06": {"s": 0.001, "p": 0.018}, "isotropic_a_MHz": {"HSE06": -4.39, "DD-PBE0": -4.05, "r²SCAN": -4.23, "PBEsol": -1.48}, "core's_part_of_a_in_HSE06_MHz": 3.01, "axial_b_MHz": {"HSE06": -3.96, "DD-PBE0": -4.03, "r²SCAN": -4.23, "PBEsol": -3.7}, "principal_values_in_HSE06_MHz": [-12.3, -0.47, -0.39], "axis_of_b_in_HSE06": "0.96 -0.07 -0.28", "quadrupole_coupling_eQVzz/h_MHz": {"HSE06": -0.82, "DD-PBE0": -0.82, "r²SCAN": -0.83, "PBEsol": -0.78}, "η_in_HSE06": 0.73}, {"nucleus": "¹⁷O", "count": 1, "place_Å": "0.89 4.60 0.19", "from_the_nearest_atom_with_the_most_spin_Å": 2.93, "neighbours": "3 Hf at 2.02 to 2.15 Å", "spin_on_each_atom": {"HSE06": 0.022, "DD-PBE0": 0.024, "r²SCAN": 0.031, "PBEsol": 0.041}, "spin_in_its_sphere_in_HSE06": {"s": 0.001, "p": 0.021}, "isotropic_a_MHz": {"HSE06": -3.52, "DD-PBE0": -3.34, "r²SCAN": -5.03, "PBEsol": -2.15}, "core's_part_of_a_in_HSE06_MHz": 3.44, "axial_b_MHz": {"HSE06": -4.21, "DD-PBE0": -4.42, "r²SCAN": -5.52, "PBEsol": -6.63}, "principal_values_in_HSE06_MHz": [-11.9, 0.86, 0.51], "axis_of_b_in_HSE06": "0.42 0.91 -0.01", "quadrupole_coupling_eQVzz/h_MHz": {"HSE06": -0.95, "DD-PBE0": -0.94, "r²SCAN": -0.94, "PBEsol": -0.89}, "η_in_HSE06": 0.68}], "agreement_between_methods": {"about": "Each is against HSE06. The overlap is 1 − Σ|s − s′|/Σ(|s| + |s′|) over all atoms, and is 1 where their spins are the same. The counts and the mean are over the shells above that have a principal value of 5 MHz or more in HSE06, and the mean is of the changes' sizes, in the principal value whose axis lies nearest to that of HSE06's largest. DD-PBE0 has nearly HSE06's share of exact exchange in this host, so their agreement is little test.", "DD-PBE0": {"overlap_of_the_atoms'_spins": 0.99, "shells_with_the_same_sign_of_a": "7 of 7", "same_strongest_shell": true, "mean_change_in_the_largest_principal_value_percent": 2}, "r²SCAN": {"overlap_of_the_atoms'_spins": 0.9, "shells_with_the_same_sign_of_a": "7 of 7", "same_strongest_shell": true, "mean_change_in_the_largest_principal_value_percent": 18}, "PBEsol": {"overlap_of_the_atoms'_spins": 0.75, "shells_with_the_same_sign_of_a": "7 of 7", "same_strongest_shell": true, "mean_change_in_the_largest_principal_value_percent": 28}}, "host_crystal": {"space_group": "P2_1/c", "primitive_cell_Å": ["5.1136 0.0000 -0.0068", "0.0000 5.1816 0.0000", "-0.8647 0.0000 5.2237"], "supercell_matrix": [[-1, 2, -1], [1, 2, 1], [2, -1, -1]], "nearest_image_Å": 12.4}, "run_times": ["a rough start in PBEsol or PBEsol+U, an HSE06 relaxation, and the couplings in HSE06 and then in the three other methods, in VASP (143 atoms): 6,687 s on 16 vCPUs (AMD EPYC)."]}